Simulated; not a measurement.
{"formula": "Sr2Al2SiO7", "space_group": "P2_1", "property": "electronic permittivity and Born charges", "method": {"name": "HSE06 perturbation theory, with the ions held, on the structure from r²SCAN", "program": "dft", "known_error": "In our tests of HSE06 on 19 crystals without moments, the electronic permittivity was typically 2% from the measured one, and at worst 35% too low."}, "notes": ["The indices and the reflectance, at normal incidence, hold well below the gap and above the vibrations, and the polarisability is by Clausius and Mossotti's relation. A single permittivity is a mean over directions, and the single index and the reflectance follow from the mean electronic permittivity. The principal indices are listed lowest first, and the birefringence is their spread.", "Tensors have x along a and y in the plane of a and b, and a Born tensor is that of the atom at its site's listed position, with a row for each direction of the field. An element's sites are numbered in the structure's order.", "The structure's stability wasn't tested in HSE06.", "The remaining notes are on the crystal's structure and ground state.", "The gap in r²SCAN is typically 20 to 30% too narrow, by our tests."], "structure": {"cell": {"a": 5.268, "b": 7.836, "c": 7.846, "beta": 89.62}, "sites": [["Sr", "2a", 0.0042, 0, 0.0976], ["Sr", "2a", 0.0164, 0.6779, 0.4224], ["Al", "2a", 0.4669, 0.4763, 0.6074], ["Al", "2a", 0.499, 0.3344, 0.2466], ["Si", "2a", 0.4571, 0.1924, 0.8915], ["O", "2a", 0.2077, 0.9774, 0.388], ["O", "2a", 0.2392, 0.6932, 0.1045], ["O", "2a", 0.3141, 0.6655, 0.6788], ["O", "2a", 0.3186, 0.42, 0.4139], ["O", "2a", 0.3196, 0.2529, 0.0718], ["O", "2a", 0.3274, 0.0066, 0.8467], ["O", "2a", 0.3386, 0.3222, 0.7499]], "relaxed_in": "r²SCAN", "starting_structure": "a calculated one from the Materials Project"}, "values": {"electronic_permittivity": 2.72, "refractive_index": 1.65, "principal_refractive_indices": [1.649, 1.651, 1.651], "birefringence": 0.002, "reflectance_below_the_gap": 0.06, "electronic_polarisability_Å3_per_formula_unit": 14.1, "electronic_permittivity_tensor": [[2.72, 0, 0], [0, 2.73, 0], [0, 0, 2.72]], "born_charges_e": [{"site": "Sr1", "mean": 2.45, "tensor": [[2.6, -0.03, 0], [0.03, 2.31, -0.2], [-0.03, -0.2, 2.43]]}, {"site": "Sr2", "mean": 2.43, "tensor": [[2.49, -0.03, -0.02], [-0.02, 2.46, -0.28], [0.01, -0.29, 2.33]]}, {"site": "Al1", "mean": 2.45, "tensor": [[2.49, -0.02, 0.01], [0.01, 2.43, 0.01], [0.01, 0, 2.42]]}, {"site": "Al2", "mean": 2.67, "tensor": [[2.12, -0.04, 0], [0.03, 2.94, -0.02], [0.02, 0, 2.94]]}, {"site": "Si", "mean": 2.95, "tensor": [[2.95, -0.05, 0.04], [0.01, 2.95, -0.02], [0, -0.01, 2.96]]}, {"site": "O1", "mean": -1.94, "tensor": [[-2.14, 0.01, -0.04], [0.03, -1.87, -0.11], [-0.01, -0.08, -1.83]]}, {"site": "O2", "mean": -1.8, "tensor": [[-2.22, 0.01, -0.03], [0, -1.57, -0.11], [-0.04, -0.14, -1.61]]}, {"site": "O3", "mean": -1.85, "tensor": [[-1.73, -0.13, -0.1], [-0.07, -2.07, -0.17], [-0.11, -0.15, -1.75]]}, {"site": "O4", "mean": -1.84, "tensor": [[-1.68, 0.14, 0.11], [0.13, -1.76, -0.17], [0.05, -0.23, -2.08]]}, {"site": "O5", "mean": -1.82, "tensor": [[-1.6, -0.08, 0], [-0.1, -1.61, -0.24], [0.07, -0.25, -2.24]]}, {"site": "O6", "mean": -1.81, "tensor": [[-1.55, -0.01, 0.14], [-0.07, -2.26, -0.29], [0.15, -0.24, -1.61]]}, {"site": "O7", "mean": -1.88, "tensor": [[-1.73, 0.1, -0.11], [0.09, -1.95, 0.54], [-0.12, 0.54, -1.97]]}]}, "ground_state": {"method": "r²SCAN", "program": "dft", "energy_above_hull_meV_per_atom": 0, "magnetic_order": "none"}, "run_times": {"this_property": ["HSE06 single point (24 atoms, 8 k-points): 16 s on 16 vCPUs (AMD EPYC).", "HSE06 DFPT permittivity and Born charges with their ground state (24 atoms, 8 k-points, further k-points of its own for the field's response): 58 s on 16 vCPUs (AMD EPYC).", "Together these used 20 vCPU-minutes."]}}